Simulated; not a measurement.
{"formula": "Tb3Au3Sb4", "space_group": "I-43d", "property": "orbital make-up of the electronic states", "method": {"name": "r²SCAN, with Löwdin's projections of the states", "program": "our DFT code", "known_error": "In our tests on 61 crystals, our DFT code and VASP agreed within 0.05 eV on a centre and 1 point on a share nine times in ten, but another choice of orbitals often changes a share by 10 to 60% of itself, and typically moves a centre by 0.1 eV, or by 0.3 for an early metal's d and 0.7 for a metal's p."}, "notes": ["Our DFT code projects the states on free atoms' orbitals, made orthogonal by Löwdin's method, and our own script averages over energy, so counts and shares are approximate.", "A shell's centre is the mean energy of the middle 80% of its filled states, over all its element's atoms, and its marks are the means around their 10% and 90% points. Its count includes its share of the bonds, so a formally empty shell has one too.", "Energies are from the valence-band top, and states are counted down to −12 eV, or −17 for Tb 5d, Sb 5s and Sb 5p. A shell may have gaps between its marks, so its centre is a mean and needn't be a level. Weight in a distant band can pull a mark far out, and the centre too.", "The shares of the highest filled and the lowest empty state are means over any states that are degenerate with them. Those within 0.3 eV can differ, since a flatter band nearby can outweigh that state.", "The rest of the states lies in shells that aren't named, such as most elements' outer s, or in no orbital, as between the atoms. Most metals' empty p shells aren't projected on, so their neighbours' counts and shares take in part of that weight.", "The d shell of Tb is wide enough to take in part of the neighbours' states, so its weight in the filled states can be too high.", "These states are calculated without spin–orbit coupling, which would split Au 5d and Sb 5p.", "The remaining notes are on the crystal's structure and ground state.", "Tb is calculated as trivalent, with its 4f electrons held in the core, so their moment and levels are left out. Its PAW file is pslibrary's, regenerated with an added f projector that was set by agreement with VASP.", "The ground state's values with spin–orbit coupling are our DFT code's without it, plus the changes that VASP finds in r²SCAN, since our DFT code can't add it with our PAW files that hold 4f electrons in the core."], "caution": "The crystal's structure or ground state is in some doubt; see the notes after the results.", "structure": {"cell": {"a": 9.904}, "sites": [["Tb", "12a", 0.375, 0, 0.25], ["Au", "12b", 0.875, 0, 0.25], ["Sb", "16c", 0.0871, 0.0871, 0.0871]], "relaxed_in": "r²SCAN", "starting_structure": "a calculated one from the Open Quantum Materials Database"}, "values": {"filled_shells": {"Tb 5d": {"electrons_per_atom": 2.1, "centre_eV": -2.6, "lower_mark_eV": null, "upper_mark_eV": -0.4}, "Au 5d": {"electrons_per_atom": 9.6, "centre_eV": -5.22, "lower_mark_eV": -6.0, "upper_mark_eV": -3.8}, "Sb 5s": {"electrons_per_atom": 1.6, "centre_eV": -9.21, "lower_mark_eV": -10.6, "upper_mark_eV": -3.6}, "Sb 5p": {"electrons_per_atom": 3.7, "centre_eV": -2.66, "lower_mark_eV": -6.0, "upper_mark_eV": -0.5}}, "shares_within_0.3_eV_of_the_valence_band_top_percent": {"Sb 5p": 57, "Tb 5d": 28, "Au 5d": 6, "Sb 5s": 1, "the rest": 8}, "shares_within_0.3_eV_of_the_conduction_band_bottom_percent": {"Tb 5d": 46, "Sb 5p": 23, "Au 5d": 8, "Sb 5s": 4, "the rest": 19}, "shares_of_the_highest_filled_state_percent": {"Sb 5p": 54, "Tb 5d": 35, "Au 5d": 3, "Sb 5s": 1, "the rest": 7}, "shares_of_the_lowest_empty_state_percent": {"Tb 5d": 51, "Sb 5p": 23, "Au 5d": 11, "the rest": 15}}, "ground_state": {"method": "r²SCAN", "program": "our DFT code", "energy_above_hull_meV_per_atom": 0, "magnetic_order_without_4f_moments": "none"}, "notes_on_the_results": {"notes": ["Part of Tb 5d lies far down, among the s bands, which pull its lower mark down to −7.6 eV, so that isn't given as a value.", "The remaining notes are on the crystal's structure and ground state.", "Without spin–orbit coupling, a narrow gap in r²SCAN of a compound of Sb, Te, Hg or Tl can be too wide as well as too narrow."]}, "run_times": {"this_property": ["Our DFT code, r²SCAN single point with density of states (20 atoms, 4×4×4 k-mesh, 8×8×8 k-mesh for the density of states): 54 s on 16 vCPUs (AMD EPYC)."]}}